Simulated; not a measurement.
{"material": "amorphous TiO₂", "defect": "interstitial Cl", "method": "These results are calculated by density functional theory, in the hybrid HSE06 unless a key names another functional. The film is modelled by 6 periodic cells, with no surface, which were chosen from 8 for a low energy and a wide gap. First the learned potential PET-MAD-S 1.6 quenched them from the melt at about 50 K/ps, with springs to keep hot anions from pairing. r²SCAN then aged each by keeping whichever of over 100 local disturbances lowered it, and r²SCAN+rVV10 relaxed it to zero stress. Plain r²SCAN then relaxed its atoms once more. Each site is a random hollow of a cell. The film only relaxes about the defect, and isn't melted or annealed with it, so an impurity that was there during growth may be bonded otherwise. The search can move the defect by a bond or more, and to another place at each charge. Our plane-wave PAW DFT code relaxed each charge at fixed volume and spin, first in r²SCAN (500 eV) from distorted starts and from the neighbouring charges' structures, and then in HSE06 (450 eV) from the best of those, at Γ. Spin–orbit coupling and zero-point motion are left out. Charged cells have Kumagai and Oba's correction, and vertical levels that of Gake et al., both in our own code, with the film's dielectric constants from perturbation theory in r²SCAN, at Γ in one to three of its cells.", "known_error": "In our tests, mostly on vacancies, H and main-group guests in oxides and nitrides, a site's thermodynamic level in HSE06 moved by 0.05 eV in VASP at the same structures (root mean square), by 0.2 in a cell four times as large, and by 0.2 with 60% more starts, which moved a mean of six sites by 0.1. Most hardly moved, and a few by 1 eV or more. Those starts moved HSE06's vertical levels by 0.4 eV, and formation energies in both HSE06 and r²SCAN by 0.2, apart from two sites in Si₃N₄. Where we compared them, HSE06's gaps of such cells lay from about 1.5 eV under measured ones (SiO₂ and AlN) to about 1 over (Nb₂O₅), so whether a level near an edge is in a real film's gap isn't settled.", "check_against_measurements": "In HSE06, eleven vertical levels in amorphous oxides were 0.9 eV from measured absorption, photoemission and detrapping energies (root mean square), which misses our bar of 0.6, though an absorption also has the attraction that these leave out. The error in a change was 1.2 eV, against 2.1 for predicting none. HSE06's thermodynamic levels in two silicate glasses failed against redox potentials in melts: under 80% of pairs were in order, and changes were worse than predicting none. A melt compensates each charge and these cells don't, and the errors follow the defect's charge, by about 1 eV for each unit.", "definitions": "A level is the Fermi level at which two relaxed charges are equal in energy, whatever barrier lies between them. A vertical level keeps the atoms of its first charge, and has no attraction between electron and hole. Each method's edges are its own highest filled and lowest empty levels of the same cell with nothing added. They can be tail states, and they and the film's own traps can lie on the miscoordinated atoms that a fast quench leaves. U is the level at which a charge gains an electron less that at which it loses one. It is given only at sites where every carrier is on or beside the defect, so its mean needn't be the difference of the mean levels. A carrier counts as spread if under about half of it lies in a sphere of 15 atoms' volume. So small a cell can't hold a shallow, hydrogen-like state. A state with no unpaired electron is spin-restricted. Each method has its own state of each charge, which is the lowest that it found, except that one with a spread carrier has to be 0.7 eV lower to count, and one with a carrier trapped elsewhere 0.5 eV. Charges that weren't tried can be lower, as the film itself can trap further carriers. A bond is any contact within 0.45 Å of the covalent radii's sum that no third atom bridges at over 80°. Formation energies have the Fermi level at the method's own valence edge, and exchange atoms with Cl₂ molecules. They leave out what the glass itself gained, where undoing the defect shows a gain. An atom's spin or share is that in its Voronoi cell.", "charges_tried": ["+1", "0", "−1"], "site": "1 of 6", "place_angstrom": [6.85, 2.41, 8.64], "the_host_cells_atoms_by_number_of_bonds_in_r2scan": {"O": {"2": 14, "3": 55, "4": 3}, "Ti": {"4": 1, "5": 11, "6": 22, "7": 2}}, "structure_before_relaxing_made_from_the_r2scan_host": {"lattice_angstrom": [[10.664, 0.099, 0.021], [0.099, 10.546, 0.112], [0.021, 0.118, 11.075]], "positions_angstrom": {"O1": [8.8, 3.4, 10.56], "O2": [9.72, 7.33, 10.16], "O3": [4.75, 6.49, 8.78], "O4": [3.1, 1.81, 10.62], "O5": [5.94, 9.86, 2.09], "O6": [5.13, 2.06, 8.07], "O7": [6.82, 10.5, 8.27], "O8": [3.29, 4.92, 2.75], "O9": [7.16, 10.32, 5.16], "O10": [10.29, 5.09, 1.02], "O11": [1.79, 2.48, 8.04], "O12": [2.86, 7.14, 7.31], "O13": [4.77, 0.85, 5.67], "O14": [10.26, 10.37, 5.11], "O15": [7.7, 7.9, 4.35], "O16": [4.46, 7.49, 2.28], "O17": [3.17, 9.18, 0.49], "O18": [6.52, 1.99, 11.0], "O19": [8.03, 10.03, 11.21], "O20": [10.56, 7.24, 7.83], "O21": [1.97, 7.42, 9.89], "O22": [2.68, 9.36, 2.98], "O23": [3.44, 0.05, 8.22], "O24": [3.84, 6.53, 4.94], "O25": [1.55, 10.35, 9.68], "O26": [4.18, 1.03, 3.21], "O27": [5.15, 9.0, 4.48], "O28": [8.65, 10.0, 3.05], "O29": [1.54, 6.83, 1.8], "O30": [9.84, 3.79, 7.91], "O31": [1.67, 1.27, 3.7], "O32": [7.6, 3.96, 4.65], "O33": [9.68, 2.14, 3.57], "O34": [9.09, 7.87, 1.73], "O35": [2.23, 4.7, 11.14], "O36": [9.08, 6.11, 3.54], "O37": [8.79, 5.57, 6.03], "O38": [9.51, 9.46, 8.94], "O39": [1.17, 9.17, 7.6], "O40": [0.3, 9.16, 2.86], "O41": [4.83, 3.27, 4.34], "O42": [8.1, 3.45, 1.87], "O43": [4.47, 4.78, 6.66], "O44": [0.3, 9.07, 0.34], "O45": [8.47, 1.62, 6.17], "O46": [6.2, 7.94, 11.08], "O47": [2.41, 3.32, 5.16], "O48": [3.74, 4.14, 9.2], "O49": [6.92, 1.63, 3.42], "O50": [5.19, 10.28, 10.47], "O51": [0.47, 2.68, 10.43], "O52": [5.61, 3.86, 1.54], "O53": [7.49, 5.64, 0.33], "O54": [6.21, 4.44, 9.73], "O55": [10.56, 7.53, 4.98], "O56": [2.18, 8.62, 5.2], "O57": [6.32, 6.72, 5.97], "O58": [9.71, 1.13, 1.04], "O59": [5.24, 8.75, 7.02], "O60": [1.5, 4.92, 8.7], "O61": [6.12, 5.5, 3.34], "O62": [4.41, 6.05, 11.19], "O63": [0.78, 4.79, 3.56], "O64": [0.85, 3.05, 1.94], "O65": [8.29, 8.88, 6.92], "O66": [8.31, 1.38, 9.09], "O67": [10.45, 3.67, 5.52], "O68": [1.2, 5.61, 6.14], "O69": [10.38, 1.09, 7.86], "O70": [7.39, 6.85, 8.74], "O71": [2.15, 0.57, 5.9], "O72": [7.06, 3.81, 7.34], "Ti73": [9.82, 2.92, 1.1], "Ti74": [3.1, 5.91, 9.79], "Ti75": [6.64, 3.42, 3.13], "Ti76": [5.33, 3.8, 8.12], "Ti77": [3.32, 10.65, 10.24], "Ti78": [4.73, 5.55, 1.94], "Ti79": [8.93, 7.76, 8.34], "Ti80": [7.44, 5.97, 4.61], "Ti81": [0.98, 4.05, 7.27], "Ti82": [3.41, 1.68, 4.71], "Ti83": [3.72, 8.1, 3.95], "Ti84": [9.38, 8.11, 3.58], "Ti85": [5.81, 10.7, 3.7], "Ti86": [1.64, 8.59, 1.57], "Ti87": [0.62, 2.85, 3.87], "Ti88": [0.65, 8.61, 9.5], "Ti89": [4.6, 6.89, 6.95], "Ti90": [1.29, 10.05, 4.34], "Ti91": [9.83, 2.5, 9.2], "Ti92": [6.24, 6.41, 10.04], "Ti93": [1.54, 0.41, 7.6], "Ti94": [1.39, 4.95, 1.73], "Ti95": [1.28, 7.54, 6.52], "Ti96": [9.12, 6.42, 0.58], "Ti97": [3.77, 4.58, 4.9], "Ti98": [5.05, 0.29, 7.38], "Ti99": [10.35, 5.62, 4.93], "Ti100": [9.4, 9.91, 1.3], "Ti101": [5.06, 8.83, 0.93], "Ti102": [8.68, 0.77, 4.37], "Ti103": [2.23, 3.2, 9.84], "Ti104": [8.46, 3.6, 6.33], "Ti105": [6.75, 8.65, 5.86], "Ti106": [7.0, 3.58, 0.18], "Ti107": [6.84, 0.49, 10.09], "Ti108": [8.76, 10.77, 7.73], "Cl109": [6.85, 2.41, 8.64]}}, "gap_in_hse06_ev": 4.27, "gap_in_r2scan_ev": 3.01, "levels": [{"charges": "+1/0", "above_valence_edge_in_hse06_ev": 2.99, "below_conduction_edge_in_hse06_ev": 1.28, "above_valence_edge_in_r2scan_ev": 2.03}, {"charges": "0/−1", "above_valence_edge_in_hse06_ev": 1.65, "below_conduction_edge_in_hse06_ev": 2.62, "above_valence_edge_in_r2scan_ev": 0.93}, {"charges": "+1/−1", "above_valence_edge_in_hse06_ev": 2.32, "below_conduction_edge_in_hse06_ev": 1.95, "above_valence_edge_in_r2scan_ev": 1.48}], "vertical_levels": [{"from_charge": "0", "to_charge": "+1", "above_valence_edge_in_hse06_ev": 0.26, "below_conduction_edge_in_hse06_ev": 4.01}, {"from_charge": "0", "to_charge": "−1", "above_valence_edge_in_hse06_ev": 3.56, "below_conduction_edge_in_hse06_ev": 0.71}, {"from_charge": "−1", "to_charge": "0", "above_valence_edge_in_hse06_ev": 0.41, "below_conduction_edge_in_hse06_ev": 3.86}], "u_by_charge_in_hse06_ev": {"0": -1.34}, "states_in_hse06": [{"charge": "+1", "unpaired_electrons": 0, "carriers": "on or beside the defect", "lowest_of_the_charges_tried_at_fermi_levels": "below 2.32 eV", "formation_energy_in_hse06_ev": -1.29, "formation_energy_in_r2scan_ev": -0.7, "correction_included_in_hse06_ev": 0.22, "bonds_of_the_added_Cl": "O at 1.66 Å", "new_bonds_between_anions": ["O26–Cl109 at 1.66 Å"], "unpaired_electrons_tried_in_either_method": [0, 2], "starts": {"HSE06": 1, "r²SCAN": 27}, "largest_force_ev_per_angstrom": 0.037, "relaxed_positions_of_atoms_that_moved_over_0.15_angstrom": {"O6": [4.98, 2.14, 7.88], "O31": [1.67, 1.36, 3.83], "O41": [4.62, 3.29, 4.47], "O47": [2.36, 3.35, 5.53], "Ti75": [6.78, 3.45, 3.04], "Ti82": [3.27, 1.76, 4.93], "Ti97": [3.68, 4.63, 5.03], "Cl109": [3.66, 1.63, 12.8]}}, {"charge": "0", "unpaired_electrons": 1, "carriers": "on or beside the defect", "formation_energy_in_hse06_ev": 1.7, "formation_energy_in_r2scan_ev": 1.33, "bonds_of_the_added_Cl": "Ti at 2.37 Å", "atoms_with_most_spin": [{"atom": "Cl109", "spin": 0.51}, {"atom": "O4", "spin": 0.43, "from_the_added_atom_angstrom": 2.2, "bonds": "Ti at 1.85, Ti at 1.88 Å"}], "unpaired_electrons_tried_in_either_method": [1], "starts": {"HSE06": 1, "r²SCAN": 28}, "largest_force_ev_per_angstrom": 0.036, "relaxed_positions_of_atoms_that_moved_over_0.15_angstrom": {"O4": [3.23, 1.93, 10.11], "O17": [3.21, 8.97, 0.43], "O26": [4.14, 1.01, 3.41], "O30": [9.81, 3.68, 7.8], "O47": [2.41, 3.35, 5.4], "O48": [3.69, 4.32, 9.15], "O60": [1.35, 4.77, 8.56], "Ti74": [3.2, 5.95, 9.94], "Ti81": [0.98, 3.91, 7.06], "Ti82": [3.4, 1.69, 4.88], "Ti103": [2.1, 3.36, 9.64], "Cl109": [2.76, 1.3, 12.18]}}, {"charge": "−1", "unpaired_electrons": 0, "lowest_of_the_charges_tried_at_fermi_levels": "above 2.32 eV", "formation_energy_in_hse06_ev": 3.36, "formation_energy_in_r2scan_ev": 2.26, "correction_included_in_hse06_ev": -0.13, "bonds_of_the_added_Cl": "Ti at 2.33, Ti at 2.55 Å", "unpaired_electrons_tried_in_either_method": [0, 2], "starts": {"HSE06": 1, "r²SCAN": 20}, "largest_force_ev_per_angstrom": 0.036, "relaxed_positions_of_atoms_that_moved_over_0.15_angstrom": {"O4": [3.28, 1.95, 10.21], "O17": [3.27, 8.87, 0.41], "O26": [4.09, 1.04, 3.37], "O31": [1.6, 1.33, 3.88], "O47": [2.46, 3.36, 5.44], "O48": [3.72, 4.3, 9.15], "O50": [5.16, 10.36, 10.63], "O60": [1.42, 4.79, 8.57], "Ti74": [3.16, 5.92, 9.94], "Ti77": [3.28, 10.7, 10.41], "Ti81": [1.02, 3.94, 7.12], "Ti82": [3.38, 1.68, 4.87], "Ti103": [2.2, 3.25, 9.69], "Cl109": [2.0, 0.76, 12.22]}}]}